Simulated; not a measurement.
{"material": "amorphous Zr₀.₇La₀.₃O₁.₈₅ on InAlAs₂", "family": "amorphous insulators on silicon, germanium and other cubic channels", "design": {"channel": "InAlAs2", "host": "Zr", "guest": "La", "share": 0.3, "nitrogen": 0}, "what": "band alignment of amorphous Zr₀.₇La₀.₃O₁.₈₅ and InAlAs₂(001), as the mean of 10 stacks", "method": "A stack is periodic, with two abrupt interfaces on InAlAs₂(001), and has no native oxide, interlayer, hydrogen or fixed charge. Both of the channel's faces end in Al and In. The insulator has just enough extra anions to take the electrons of the faces' cut bonds. The channel is an unstrained, ordered cell of eight atoms, and not a random alloy. The insulator was melted and quenched between the faces by the learned potential PET-MAD, with every mass set to 25 u, under restraints that keep the channel whole, its back bonds free of anions, the anions apart and the film unpolarised. Then r²SCAN relaxed it for up to about eight steps at one k-point, with the channel's inner planes held, and lined up the two sides by the potentials at their atoms. The insulator's edges are medians over 6 cells of the glass alone, which PET-MAD quenched and r²SCAN relaxed. They are from PBE0 with 1/ε∞ of exact exchange, in one snapshot of PET-MAD's zero-point and 300 K vibrations. The channel's edges are HSE06's at r²SCAN's lattice, with the valence edge raised as spin–orbit coupling raises r²SCAN's. The code is our DFT code, but for the channel's lattice and spin–orbit shift and the glass's ε∞, which are VASP's. The optical permittivity is from r²SCAN in VASP.", "check_against_measurements": {"summary": "This method failed its check, against internal photoemission from one group on 12 channels and photoemission from seven groups on silicon. Between channels, a change in the insulator's conduction edge over the channel's valence edge was 0.68 eV off (root mean square), where 0.5 was allowed and predicting no change gives 0.70. A change of insulator was 0.69 eV off for electrons, against 0.64, and 0.87 for holes, against 0.92. Without silica, both were about twice as far off as predicting no change. Against internal photoemission, the conduction edges of insulators other than silica lay 0.5 eV too low on silicon, on average, and 0.5 eV too high on germanium. Barriers for holes were 0.7 eV too high on average, and Al₂O₃'s and HfO₂'s on silicon 0.9 to 2.3 eV too high. Nine of the alloy channels weren't compared, SiGe among them. The channel's gap, which the barrier for electrons subtracts, is unchecked, as are the density, the permittivity and the bonds.", "properties": {}}, "caveats": ["The potential feels no long-range field, and it sets where the ions near the interface end up, and so the interface's dipole. Melting eight pairs again in r²SCAN moved their mean barriers by up to 0.7 eV, and the standard errors leave that out.", "A stack has a gap if r²SCAN gives it over 0.3 eV at its one k-point. The others are averaged in, and the mean is unsound if they are the majority.", "By our own rule, a cell is partly crystallised if its cations' strongest Bragg peak is over half a perfect crystal's. Glassy ones have 0.15 to 0.4 of it, and some lie between.", "The hybrid's gaps of these glasses can miss those of real films by about 2 eV either way. Silica's is 9.9 eV against a measured 8.9 (Afanas'ev and Stesmans, 2000)."], "percent_of_stacks_with_a_gap": 100.0, "channel_gap_ev": 1.361, "values": {"electron_barrier_ev": 1.54, "hole_barrier_ev": 2.827, "insulator_gap_ev": 5.728, "density_g_cm3": 5.411, "optical_permittivity": 4.27}, "standard_errors_of_sampling": {"electron_barrier_ev": 0.073, "hole_barrier_ev": 0.082, "insulator_gap_ev": 0.12, "density_g_cm3": 0.083, "optical_permittivity": 0.081}, "standard_deviation_between_stacks_ev": 0.128, "with_the_glass_edges_from": {"r2scan": {"electron_barrier_ev": 1.02, "hole_barrier_ev": 1.928}, "hse06": {"electron_barrier_ev": 1.383, "hole_barrier_ev": 2.62}, "dielectric_dependent_pbe0_at_rest": {"electron_barrier_ev": 1.715, "hole_barrier_ev": 2.938}}, "partly_crystallised_but_counted_with_the_rest": {"stacks": "0 of 10", "cells_of_the_glass": "0 of 6"}, "definitions": "The barrier for holes is the channel's valence edge less the insulator's, and that for electrons is the insulator's conduction edge less the channel's. By our own rule, the glass's valence edge passes over one filled level for every 20 anions, which in oxides usually puts it 0.2 to 0.7 eV under the highest, and with nitrogen can put it further. Its conduction edge passes over up to as many empty levels that are spread over fewer than ten atoms.", "run_times": ["r²SCAN and HSE06 on the channel's crystal in our DFT code (8 atoms): 322 s on 16 vCPUs (Intel Xeon).", "melt, quench and vibrations of the glass with PET-MAD, 6 runs (97 atoms): 1,274 to 2,112 s each on 4 vCPUs (AMD EPYC, Intel Xeon).", "r²SCAN relaxation of the glass in our DFT code, 6 runs (97 atoms): 145 to 419 s each on 16 vCPUs (AMD EPYC).", "levels of the glass in our DFT code, once with HSE06 and twice with dielectric-dependent PBE0, 6 runs (97 atoms): 240 to 477 s each on 16 vCPUs (AMD EPYC, Intel Xeon).", "melt and quench of the insulator on the channel with PET-MAD, 10 runs (234 atoms): 536 to 1,420 s each on 16 vCPUs (AMD EPYC, Intel Xeon).", "r²SCAN relaxation of the stack in our DFT code, 10 runs (234 atoms): 281 to 722 s each on 16 vCPUs (AMD EPYC, Intel Xeon)."]}